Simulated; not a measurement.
{"formula": "C8H7N5O2", "space_group": "P-1", "property": "orbital make-up of the electronic states", "method": {"name": "r²SCAN+rVV10, with Löwdin's projections of the states", "program": "our DFT code", "known_error": "In our tests on 61 crystals, our DFT code and VASP agreed within 0.05 eV on a centre and 1 point on a share nine times in ten, but another choice of orbitals often changes a share by 10 to 60% of itself, and typically moves a centre by 0.1 eV, or by 0.3 for an early metal's d and 0.7 for a metal's p."}, "notes": ["Our DFT code projects the states on free atoms' orbitals, made orthogonal by Löwdin's method, and our own script averages over energy, so counts and shares are approximate.", "A shell's centre is the mean energy of the middle 80% of its filled states, over all its element's atoms, and its marks are the means around their 10% and 90% points. Its count includes its share of the bonds, so a formally empty shell has one too.", "What a shell has below the lowest energy that is counted, as in the 2s bands of N, O and F, is left out, so its count can be short.", "Energies are from the valence-band top, and states are counted down to −12 eV. A shell may have gaps between its marks, so its centre is a mean and needn't be a level. Weight in a distant band can pull a mark far out, and the centre too.", "The shares of the highest filled and the lowest empty state are means over any states that are degenerate with them. Those within 0.3 eV can differ, since a flatter band nearby can outweigh that state.", "The rest of the states lies in shells that aren't named, such as most elements' outer s, or in no orbital, as between the atoms.", "The remaining notes are on the crystal's structure and ground state.", "In a crystal of molecules, the gap in r²SCAN+rVV10 was typically 35 to 45% narrower than by G₀W₀ in our tests."], "values": {"filled_shells": {"C 2p": {"electrons_per_atom": 2.8, "centre_eV": -4.48, "lower_mark_eV": -9.0, "upper_mark_eV": -0.7}, "H 1s": {"electrons_per_atom": 0.7, "centre_eV": -5.2, "lower_mark_eV": -9.3, "upper_mark_eV": -2.7}, "O 2p": {"electrons_per_atom": 4.4, "centre_eV": -3.14, "lower_mark_eV": -7.9, "upper_mark_eV": -0.9}, "N 2p": {"electrons_per_atom": 2.8, "centre_eV": -4.48, "lower_mark_eV": -9.5, "upper_mark_eV": -1.1}}, "shares_within_0.3_eV_of_the_valence_band_top_percent": {"C 2p": 71, "N 2p": 23, "O 2p": 4, "H 1s": 1, "the rest": 1}, "shares_within_0.3_eV_of_the_conduction_band_bottom_percent": {"O 2p": 39, "N 2p": 29, "C 2p": 29, "the rest": 2}, "shares_of_the_highest_filled_state_percent": {"C 2p": 59, "N 2p": 36, "O 2p": 2, "H 1s": 2, "the rest": 1}, "shares_of_the_lowest_empty_state_percent": {"O 2p": 41, "C 2p": 29, "N 2p": 28, "the rest": 2}}, "structure": {"cell": {"a": 6.863, "b": 6.977, "c": 10.273, "alpha": 77.51, "beta": 73.2, "gamma": 68.79}, "sites": [["C", "2i", 0.0964, 0.2059, 0.1796], ["C", "2i", 0.1989, 0.6774, 0.4945], ["C", "2i", 0.1928, 0.0814, 0.0667], ["C", "2i", 0.2074, 0.8723, 0.0875], ["C", "2i", 0.2695, 0.1737, 0.9359], ["C", "2i", 0.2984, 0.7564, 0.9789], ["C", "2i", 0.3609, 0.0591, 0.8267], ["C", "2i", 0.3746, 0.8513, 0.8503], ["H", "2i", 0.1155, 0.8008, 0.4254], ["H", "2i", 0.1466, 0.7998, 0.1879], ["H", "2i", 0.2239, 0.5261, 0.4686], ["H", "2i", 0.2553, 0.336, 0.9197], ["H", "2i", 0.3521, 0.6943, 0.4913], ["H", "2i", 0.3077, 0.5955, 0.9946], ["H", "2i", 0.4188, 0.1285, 0.7247], ["O", "2i", 0.4382, 0.1943, 0.3728], ["O", "2i", 0.4553, 0.5543, 0.7538], ["N", "2i", -0.0116, 0.1454, 0.3029], ["N", "2i", -0.0021, 0.4624, 0.2917], ["N", "2i", 0.0681, 0.6915, 0.6328], ["N", "2i", 0.1032, 0.3994, 0.1721], ["N", "2i", 0.4705, 0.7291, 0.7361]], "relaxed_in": "r²SCAN+rVV10", "starting_structure": "a measured one from the Crystallography Open Database"}, "ground_state": {"method": "r²SCAN+rVV10", "program": "our DFT code", "energy_above_hull_meV_per_atom": 408, "magnetic_order": "none"}, "run_times": {"this_property": ["Our DFT code, r²SCAN+rVV10 single point with density of states (44 atoms, 48 k-points, 486-point k-mesh for the density of states): 1.7 min on 16 vCPUs (AMD EPYC)."]}}